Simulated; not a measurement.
{"formula": "Zr2Au2In", "space_group": "P4/mbm", "property": "optical response and colour of a metal", "method": {"name": "r²SCAN", "program": "dft", "known_error": "In our tests on 21 metals, its reflectance near 633 nm missed the measured one by 4 percentage points in the median, but by 19 to 28 in copper, TiN and AuAl₂, and in an earlier test by 38 in VN."}, "notes": ["The spectrum is that of independent particles, without local fields or spin–orbit coupling. The free electrons' damping isn't calculated, but taken as 0.1 eV. The transitions between bands are smeared by 0.1 eV, and their lifetimes, which would smooth peaks and dips, are left out.", "A reflectance is a flat surface's at normal incidence, and the colour is that of its mirror reflection in daylight. They and ε are means over polarisations. The film is free-standing and has that mean ε, and the sunlight is AM1.5G. The sphere is far smaller than the wavelength, and a value for a range is a mean over photon energy.", "r²SCAN puts the filled d bands of Au too high, so any transitions from them begin too low, in a true metal by some tenths of an eV.", "The lowest plasmon is taken as the first energy at which ε₁ rises through zero with an ε₂ under 2, or under 5 if that zero is sharp. The strongest peak of energy loss can lie far higher. Over 8 eV ε₁ often grazes zero, so the plasmon can be many eV wide, and another zero could have counted. Its energy hasn't been tested against measurement.", "The remaining notes are on the crystal's structure and ground state.", "A real form can lie above another if it is made at high pressure or temperature. DFT can also misrank two forms, as r²SCAN puts rutile above anatase, and hcp Co above bcc."], "structure": {"cell": {"a": 7.482, "c": 3.681}, "sites": [["Zr", "4g", 0.1715, 0.6715, 0], ["Au", "4h", 0.3704, 0.8704, 0.5], ["In", "2b", 0, 0, 0.5]], "relaxed_in": "r²SCAN", "starting_structure": "a calculated one from the Materials Project"}, "values": {"unscreened_plasma_energy_of_free_electrons_eV": 3.44, "least_unscreened_plasma_energy_over_polarisations_eV": 2.9, "polarisation_of_plasmon_and_onset": "along c", "lowest_plasmon_eV": 13.49, "interband_onset_eV": null, "reflectance_percent": {"450 nm": 53, "550 nm": 54, "633 nm": 53, "650 nm": 54}, "permittivity_at_633_nm": {"ε1": 2.8, "ε2": 22}, "interband_ε2": {"0.5 eV": 39, "0.75 eV": 36, "1 eV": 42, "1.25 eV": 32, "1.5 eV": 24, "2 eV": 22, "3 eV": 14, "5 eV": 7.4}, "colour_CIELAB": {"L*": 78, "a*": -1, "b*": 1, "C*": 1}, "sunlight_absorbed_by_an_opaque_piece_percent": 43, "daylight_through_a_10_nm_film_percent": 20, "width_of_hyperbolic_range_eV": 0.0, "absorption_of_a_small_sphere_in_water_um2_per_um3": {"400 to 700 nm": 14, "700 to 1350 nm": 4.5}, "mean_interband_ε2_from_800_to_2500_nm": 35}, "ground_state": {"method": "r²SCAN", "program": "dft", "energy_above_hull_meV_per_atom": 45, "magnetic_order": "none"}, "notes_on_the_results": {"notes": ["The free electrons' plasma energy is 3.44 eV (2.9 across c and 4.3 along c). The plasmon is given for light polarised along c, where the crystal conducts best. That polarisation's ε₁ first rises through zero at 0.72 eV, but with an ε₂ of 47 that is too damped to count as a plasmon. The lowest zero that is sharp, or has little loss, is the plasmon at 13.49 eV.", "Up to 8 eV, the mean ε₂ of the transitions between bands has local peaks of 42 at 1.0 eV and 8.5 at 6.5 eV. For light polarised along c, the ε₂ of the transitions between bands is already over 1 at 0.3 eV, the lowest energy that is looked at, so no onset is given. A clear window, in which it stays under 1 just above the plasmon, is looked for only where the plasmon lies under 5 eV.", "At 633 nm, by axis, ε is 4.5 + 26i across c and −0.55 + 13i along c. Depending on the polarisation, it reflects 56% across c and 48% along c, a contrast of 8 points.", "The absorption of a small sphere of it in water has no strong, clear peak between 0.5 and 5 eV, but rises to 73 μm² per μm³ by 5 eV. The sphere's plasmon needs ε₁ near −3.5 and a small ε₂.", "From 5.50 eV to 6.59 eV, ε₁ is negative for one polarisation and positive for another, and that is the widest of several such stretches. But to count as hyperbolic it has to be larger in size than ε₂ in both, and no such range is 0.05 eV wide. Within that stretch it comes nearest at 5.76 eV, where ε is −1.3 + 7.2i across c and 1.8 + 3.6i along c.", "The remaining notes are on the crystal's structure and ground state.", "The crystal lies 45 meV per atom above another structure of this formula, one from the Materials Project in space group P4_2/mnm."]}, "run_times": {"this_property": ["r²SCAN single point with independent-particle optics (10 atoms, 300 k-points, 80 empty bands): 44 min on 4 vCPUs (Intel Xeon)."]}}